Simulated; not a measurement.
{"formula": "Ba2CrN3", "space_group": "P-1", "property": "band gap", "method": {"name": "HSE06, without phonons or spin–orbit coupling, but for the values that name the coupling", "program": "dft", "known_error": "In our tests on eight compounds of Cr, Fe, Co or Ni without moments, HSE06's gap was always wider than the measured one, by 0.5 to 2.3 eV, about as much as it lay above plain r²SCAN's."}, "notes": ["HSE06's band edges were sought on its k-mesh, at points where the ground state's bands lie at or near their edges, and where its own levels pointed to a narrower gap. So a place that symmetry doesn't fix is usually taken from those bands, and is only rough.", "Coordinates of k are in the reciprocal axes of the conventional cell."], "caution": "The crystal's structure or ground state is in some doubt; see the notes after the results.", "structure": {"cell": {"a": 5.988, "b": 6.256, "c": 7.027, "alpha": 72.79, "beta": 67.5, "gamma": 63.74}, "sites": [["Ba", "2i", 0.0834, 0.1829, 0.1681], ["Ba", "2i", 0.34, 0.5591, 0.3065], ["Cr", "2i", 0.3671, 0.056, 0.6759], ["N", "2i", 0.1422, 0.3383, 0.732], ["N", "2i", 0.3169, 0.9221, 0.4968], ["N", "2i", 0.4046, 0.8493, 0.8932]], "relaxed_in": "r²SCAN", "starting_structure": "a guess, made by putting other elements into another crystal's structure, and relaxing or resizing it with learned potentials"}, "values": {"band_gap_eV": 1.66, "gap_type": "indirect", "valence_top_at": "zone-boundary point k = (0.5, 0, 0.5)", "conduction_bottom_at": "near k = (0.05, −0.28, 0.2)", "least_direct_gap_eV": 1.7, "least_direct_gap_at": "near k = (0.03, −0.3, 0.16)", "band_gap_with_spin_orbit_eV": 1.66}, "ground_state": {"method": "r²SCAN", "program": "dft", "energy_above_hull_meV_per_atom": 0, "band_gap_eV": 0.76, "magnetic_order": "none"}, "notes_on_the_results": {"notes": ["Spin–orbit coupling doesn't change the gap in r²SCAN on this structure, and so is taken not to change HSE06's.", "The remaining notes are on the crystal's structure and ground state.", "Learned potentials relaxed some other structures of this formula and put them higher, and DFT didn't calculate them, so one may still be lower."]}, "run_times": {"this_property": ["HSE06 single point with band energies (12 atoms, 80 k-points, bands at 7 k-points): 29 s on 16 vCPUs (AMD EPYC).", "r²SCAN+SOC single point with band energies (12 atoms, 80 k-points, with a search for the band edges over many further k-points): 24 s on 16 vCPUs (AMD EPYC).", "Together these used 14 vCPU-minutes.", "Of these, the runs added for a study of the band edges with spin–orbit coupling (methods run: r²SCAN+SOC) used 6.4 vCPU-minutes.", "A calculation may also rest on runs that weren't added for it."]}}